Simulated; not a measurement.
{"formula": "Pb0.111Mg0.889Se", "space_group": "Fm-3m", "property": "random alloy", "of": {"alloy": "Pb1-xMgxSe", "x": 0.889}, "method": {"name": "r²SCAN+rVV10 on a special quasirandom cell of 90 atoms, at 0 K and without the entropy of mixing; the gap is HSE06's without spin–orbit coupling, self-consistent on one k-point, plus what a dense mesh adds in the end members, and with degenerate band edges averaged", "program": "The DFT code, and icet 4.0 for the arrangement", "known_error": "In our tests on 56 compounds of Tl, Pb or Bi, HSE06 without spin–orbit coupling missed the measured gap by 0.5 eV on average, and was usually too wide."}, "notes": ["The distances are means over each shared site's 6 nearest atoms.", "The formation energy is relative to hcp Mg, fcc Pb and trigonal Se."], "caution": "Some of these results are doubtful; see the notes after them.", "values": {"band_gap_eV": 2.4, "band_gap_with_spin_orbit_eV": null, "gap_type": null, "bowing_at_this_x_eV": null, "end_members_gaps_in_this_structure_eV": {"PbSe": 0.72, "MgSe": 2.67}, "mixing_energy_meV_per_atom": 33.6, "interaction_parameter_eV_per_shared_site": 0.681, "formation_energy_eV_per_atom": -1.35, "density_g_per_cm3": 4.81, "volume_Å3_per_atom": 21.35, "volume_above_vegards_law_percent": 0.9, "mean_nearest_neighbour_distances_Å": {"Pb–Se": 2.94, "Mg–Se": 2.76}}, "structure": {"cell": {"a": 5.548}, "sites": [[{"Pb": 0.111, "Mg": 0.889}, "4a", 0, 0, 0], ["Se", "4b", 0.5, 0.5, 0.5]], "relaxed_in": "r²SCAN+rVV10", "starting_structure": "one between the relaxed PbSe and MgSe, both begun in the structure of PbSe, which is a measured one from the Crystallography Open Database"}, "ground_state": {"method": "r²SCAN+rVV10", "program": "dft", "energy_above_hull_meV_per_atom": 34}, "notes_on_the_results": {"notes": ["The valence top has only 28% of its weight at Γ, unlike an end member's, so the gap counts as neither direct nor indirect. It may be narrower in a larger cell.", "The gap with spin–orbit coupling has no value, since the valence top's levels lie 0.66 eV apart in this cell, and the coupling moves them differently. Taken as it stands, the coupling's change of −0.13 eV would give 2.27 eV.", "The bowing has no value, since a band edge is unlike the end members'. Taken as they stand, the gaps would give 6.95 eV.", "That figure is of the gap from Γ to X, which is 6.35 eV in PbSe and 2.67 in MgSe.", "The structure is the supercell's average, in PbSe's symmetry, and the atoms lie up to 0.29 Å from its sites. A learned potential took the relaxation's first steps, and DFT finished it."]}, "run_times": {"this_property": ["r²SCAN+rVV10 single point, 4 runs (2 atoms): from 3 s (6×6×6 k-mesh, spin-polarised) to 8 s (360 k-points) on 4 vCPUs (AMD EPYC), summing to 17 s.", "r²SCAN+rVV10 relaxation (2 atoms, 7×7×7 k-mesh, 4 steps): 10 s on 4 vCPUs (AMD EPYC 7R43).", "r²SCAN+rVV10 single point with band energies, 3 runs (2 atoms): from 3 s (7×7×7 k-mesh, bands at 73 k-points) to 5 s (45 k-points, bands at 3 k-points) on 4 vCPUs, summing to 11 s.", "r²SCAN+rVV10+SOC single point with band energies, 2 runs (2 atoms): 4 s (6×6×6 k-mesh, bands at 6 k-points) and 8 s (45 k-points, bands at 3 k-points) on 4 vCPUs (AMD EPYC).", "r²SCAN+rVV10+SOC single point with density of states (2 atoms, 13×13×13 k-mesh): 9 s on 4 vCPUs (AMD EPYC).", "The learned potential PET-MAD, first guess at the structure, which DFT may not use (2 atoms): 12 s on 4 vCPUs (AMD EPYC).", "r²SCAN+rVV10 single point, 4 runs (2 atoms): from 4 s (6×6×6 k-mesh, spin-polarised) to 9 s (360 k-points) on 4 vCPUs (Intel Xeon), summing to 27 s.", "r²SCAN+rVV10 relaxation, 3 runs (2 atoms): from 5 s (5×5×5 k-mesh, 2 steps) to 6 s (5×5×5 k-mesh, 5 steps) on 4 vCPUs (Intel Xeon), summing to 17 s.", "r²SCAN+rVV10 relaxation (90 atoms, 2×2×2 k-mesh, 4 steps): 61 s on 16 vCPUs (AMD EPYC).", "r²SCAN+rVV10 single point with band energies, 6 runs (2 atoms): from 4 s (6×6×6 k-mesh, bands at 18 k-points) to 6 s (45 k-points, bands at 3 k-points) on 4 vCPUs (Intel Xeon), summing to 30 s.", "r²SCAN+rVV10 single point with band energies (90 atoms, 1 k-point, bands at 4 k-points): 41 s on 16 vCPUs (Intel Xeon).", "The learned potential PET-MAD, relaxations of the shaken end members, with the choice of their supercell (90 atoms): 51 s on 4 vCPUs (AMD EPYC).", "HSE06 single point with band energies, 2 runs (2 atoms, bands at 3 k-points): 10 s (6×6×6 k-mesh) and 11 s (45 k-points) on 16 vCPUs (AMD EPYC).", "HSE06 single point with band energies, 2 runs (2 atoms, bands at 3 k-points): 3 s (6×6×6 k-mesh) and 4 s (45 k-points) on 16 vCPUs (AMD EPYC).", "icet and the learned potential PET-MAD, search for a special quasirandom structure, and its relaxation to start DFT from (90 atoms): 75 s on 4 vCPUs (AMD EPYC).", "r²SCAN+rVV10+SOC single point with band energies (2 atoms, 45 k-points, bands at 3 k-points): 8 s on 4 vCPUs (Intel Xeon).", "HSE06 single point with unfolded bands (90 atoms, 1 k-point, bands at 2 k-points): 11 min on 32 vCPUs (AMD EPYC).", "Together these used 6.9 vCPU-hours.", "Of these, the runs added for a random alloy's supercell (methods run: r²SCAN+rVV10, a learned potential, HSE06, r²SCAN+rVV10+SOC) used 6.9 vCPU-hours.", "A calculation may also rest on runs that weren't added for it.", "Its runs, timed or not, include those on its pure end members."]}}